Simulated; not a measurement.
{"formula": "V6FeCo", "space_group": "P4/mmm", "property": "magnetic moments under pressure", "method": {"name": "r²SCAN, from cells of slightly less and more volume with the shape and atoms relaxed, at 0 K", "program": "dft", "known_error": "In our tests of r²SCAN on three strongly magnetic metals, the net moment's fall with pressure was within 12% of the measured one in two of them, but three times too small in YFe₂, and in 29 crystals whose d ln m/d ln V was 1 or more, another meta-GGA found no magnetic order in half, and typically differed by a factor of two in the rest."}, "notes": ["The remaining notes are on the crystal's structure and ground state.", "r²SCAN puts the magnetic metals Cr, Fe and Co too low in energy beside many of their compounds, so one that has been made can seem unstable, most of all where that element is among its competing phases.", "r²SCAN can give a metal moments that are too large, or that the real one lacks, and can choose the wrong order."], "caution": "The crystal's structure or ground state is in some doubt; see the notes after the results.", "values": {"log_moment_slope_with_log_volume": 5.39, "hydrostatic_bulk_modulus_GPa": 162}, "structure": {"cell": {"a": 4.127, "c": 5.838}, "sites": [["V", "1a", 0, 0, 0], ["V", "1d", 0.5, 0.5, 0.5], ["V", "4i", 0, 0.5, 0.2492], ["Fe", "1b", 0, 0, 0.5], ["Co", "1c", 0.5, 0.5, 0]], "relaxed_in": "r²SCAN", "starting_structure": "a calculated one from the Open Quantum Materials Database"}, "ground_state": {"method": "r²SCAN", "program": "dft", "energy_above_hull_meV_per_atom": 55, "magnetic_order": "ferrimagnetic", "kind_of_order_is_decided_in_this_method": false}, "notes_on_the_results": {"notes": ["With 2% less and more volume (steps of 0.02 in ln V), and the shape and atoms relaxed, in the same magnetic order, the pressure changes by +3.36 and −3.13 GPa, which is a bulk modulus of 162 GPa. Each 1% of volume changes a by 0.32% and c by 0.37%.", "The integral of the spin density's size, which is 0.85 μB per atom, changes by −11.29% when squeezed and by +10.28% when stretched, so d ln m/d ln V is 5.39. The net moment changes by −0.071 and +0.056 μB per formula unit.", "The remaining notes are on the crystal's structure and ground state.", "Another structure of this formula, one built by analogy with a form of V₆FeNi, in space group Pm-3, lies 51 meV per atom below the crystal.", "The magnetic order is undecided, since the lowest states are too close to rank with confidence."]}, "run_times": {"this_property": ["r²SCAN relaxation in a fixed cell, 5 runs (8 atoms, 864 k-points, spin-polarised): from 9 s (1 step) to 28 s (3 steps) on 16 vCPUs, summing to 80 s."]}}